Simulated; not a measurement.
{"formula": "K7CaLu2B15O30", "space_group": "R32", "property": "relaxed structure and formation energy", "method": {"name": "r²SCAN", "program": "dft", "known_error": "On oxides and halides in our tests, it missed measured formation enthalpies by 0.07 eV per atom and volumes by 1% on average. Its competing phases and elements may have used any of our builds. Put on one zero, their energies agreed within 0.13 meV per atom in nine of ten, but about one magnetic run in fifty ended in another state."}, "notes": ["A learned potential took the relaxation's first steps, and DFT finished it. No distortion of lower symmetry was looked for, except any that an order of spins or orbitals brings, so the crystal may be unstable against one.", "The hull is built from a list of measured and predicted phases of these elements, in the same method. Most of those were relaxed by a learned potential and then loosely by DFT, which in a few left the potential's cell as it was.", "A label such as K1 counts that element's sites, in the structure's order.", "Our list of phases has no other structure of this formula, so none was compared.", "The gap in r²SCAN is typically 20 to 30% too narrow, by our tests."], "values": {"formation_energy_eV_per_atom": -2.738, "energy_above_hull_meV_per_atom": 0, "cohesive_energy_eV_per_atom": 6.28, "band_gap_eV": 4.94, "gap_is_direct": false, "least_direct_gap_eV": 4.95, "density_g_per_cm3": 2.91, "volume_Å3_per_atom": 13.53, "magnetic_order": "none", "dimensions_of_bonding": 3, "is_polar": false, "nearest_neighbours_Å": {"B–O": 1.33, "Lu–O": 2.16, "Ca–O": 2.36, "K–O": 2.71}, "neighbours": {"K1": "6 O at 2.71 Å [6 more O at 3.56 Å]", "K2": "8 O at 2.76 to 3.10 Å [2 more O at 3.69 Å]", "K3": "8 O (6 at 2.75 to 2.88 and 2 at 3.24 Å) [4 more O at 3.88 to 3.93 Å]", "Ca": "6 O at 2.36 Å", "Lu": "6 O (3 at 2.16 and 3 at 2.28 Å) [LuO₆ octahedron, angles 77 to 103°]", "B1": "4 O at 1.47 Å", "B2 and B3": "3 O at 1.33 to 1.41 Å", "O1 and O3": "2 B at 1.38 to 1.47 Å (124 to 125° apart) and 2 K at 2.71 to 2.88 Å", "O2": "2 B at 1.40 and 1.41 Å (122° apart) and 2 K at 3.06 and 3.24 Å", "O4": "1 B at 1.34 Å, 1 Lu at 2.28 Å, 1 Ca at 2.36 Å and 1 K at 3.10 Å", "O5": "1 B at 1.33 Å, 1 Lu at 2.16 Å and 2 K at 2.76 and 2.86 Å"}, "shortest_distances_of_other_pairs_Å": {"K–B": 3.17, "Ca–Lu": 3.28, "K–Lu": 3.88}, "lowest_mixture_of_other_formulas": [{"formula": "K2B4O7", "space_group": "P-1", "share_of_atoms": 0.65, "formation_energy_eV_per_atom": -2.569, "structure_is_from": "the Materials Project"}, {"formula": "LuBO3", "space_group": "C2/c", "share_of_atoms": 0.182, "formation_energy_eV_per_atom": -3.334, "structure_is_by_analogy": true}, {"formula": "KBO2", "space_group": "R-3c", "share_of_atoms": 0.091, "formation_energy_eV_per_atom": -2.467, "structure_is_from": "the Materials Project"}, {"formula": "KCa4(BO3)3", "space_group": "Ama2", "share_of_atoms": 0.077, "formation_energy_eV_per_atom": -3.029, "structure_is_from": "the Materials Project"}], "energy_above_that_mixture_meV_per_atom": -4}, "measured": ["Measured at an unlisted temperature: a = 13.143 Å and c = 14.905 Å (Mutailipu et al., Journal of the American Chemical Society, 2017; COD 4126818). The relaxed volume is 0.1% larger. In the measured cell, the relaxed fractional coordinates put every atom within 0.06 Å of its measured place.", "Measured: volume 13.51 Å³/atom (296 K, diffraction)."], "structure": {"cell": {"a": 13.16, "c": 14.889}, "sites": [["K", "3a", 0, 0, 0], ["K", "9d", 0.4896, 0, 0], ["K", "9e", 0.4627, 0, 0.5], ["Ca", "3b", 0, 0, 0.5], ["Lu", "6c", 0, 0, 0.2796], ["B", "9d", 0.7493, 0, 0], ["B", "18f", 0.0806, 0.5541, 0.2754], ["B", "18f", 0.0958, 0.8699, 0.1384], ["O", "18f", 0.0026, 0.8164, 0.08], ["O", "18f", 0.0074, 0.484, 0.2055], ["O", "18f", 0.0343, 0.5964, 0.3386], ["O", "18f", 0.0522, 0.142, 0.6139], ["O", "18f", 0.0582, 0.1602, 0.2041]], "relaxed_in": "r²SCAN", "before_relaxation": {"source": "a measured one from the Crystallography Open Database", "space_group": "R32", "cell": {"a": 13.143, "c": 14.905}, "sites": [["K", "3a", 0, 0, 0], ["K", "9d", 0.4896, 0, 0], ["K", "9e", 0.4621, 0, 0.5], ["Ca", "3b", 0, 0, 0.5], ["Lu", "6c", 0, 0, 0.2795], ["B", "9d", 0.752, 0, 0], ["B", "18f", 0.0803, 0.5551, 0.276], ["B", "18f", 0.0952, 0.87, 0.1386], ["O", "18f", 0.0032, 0.8184, 0.08], ["O", "18f", 0.0086, 0.4885, 0.2047], ["O", "18f", 0.0322, 0.5943, 0.3388], ["O", "18f", 0.0567, 0.1422, 0.6134], ["O", "18f", 0.0593, 0.1618, 0.2048]]}}, "notes_on_the_results": {"notes": ["Through its 6 O, Ca shares faces with 2 Lu, and corners with 6 B. Through its 6 O, Lu shares a face with 1 Ca, and corners with 6 B. Through its 4 O, B1 shares corners with 4 B (B–O–B 124 to 125°). Through its 3 O, B2 shares corners with 1 Ca, 1 Lu and 2 B (B–O–B 122 to 125°). Through its 3 O, B3 shares corners with 1 Lu and 2 B (B–O–B 122 to 124°). That count leaves out K.", "The formation energy is relative to bcc K, fcc Ca, hcp Lu (ferromagnetic in r²SCAN, unlike the real metal; the moments lower that metal by about 25 meV per Lu atom), α-rhombohedral B and O₂ molecules.", "The relaxed crystal is itself among the listed phases, and the Materials Project or the COD lists a sample in its space group.", "No moments survive from a start with parallel spins.", "The band gap is indirect, from a point near k = (0.32, 0, 0.34) to Γ. At their nearest, the two edges' k-points lie 0.23 Å⁻¹ apart. The least direct gap lies at Γ. Here k is in the reciprocal axes of the conventional cell."]}, "run_times": {"relaxation_and_ground_state": ["The learned potential PET-MAD, first guess at the structure, which DFT may not use (55 atoms): 48 s on 4 vCPUs (AMD EPYC).", "r²SCAN single point, 2 runs (55 atoms): 22 s (54 k-points) and 24 s (3×3×3 k-mesh, spin-polarised) on 16 vCPUs (AMD EPYC).", "r²SCAN relaxation (55 atoms, 3×3×3 k-mesh, 6 steps): 25 s on 16 vCPUs (AMD EPYC).", "r²SCAN single point with band energies, 2 runs (55 atoms, 3×3×3 k-mesh): 28 s (bands at 22 k-points) and 36 s (bands at 28 k-points) on 16 vCPUs (AMD EPYC).", "Together these used 39 vCPU-minutes."]}}